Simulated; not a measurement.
{"series": "dissociative adsorption, as the face changes (reaction: Ga(C₂H₅)₃(g) → Ga(C₂H₅)₂* + C₂H₅*; crystal: GaAs; cover of the other sites: none)", "what_changes": "the face", "about": "These values are gathered from the members' own records, and the series may have further members that aren't given here. A pair of members is compared in the methods that have both. The methods disagree on it if two put it in opposite orders, each by more than any stated margin, and it's otherwise too close to tell if one is within that margin. Signs are counted likewise. A percentage is null where the mean size is within the margin. Agreement between methods doesn't show that they're right.", "quantities": [{"quantity": "the barrier from the lowest earlier minimum on the surface to the saddle, in eV", "methods_and_checks": ["Plane-wave PAW DFT on slabs in the DFT code, with no zero-point terms. A learned potential proposed the structures, r²SCAN+rVV10 converged them, and any other method is a single point on those. This sort of step missed our check against measurements. Against 3 measured activation energies of hydrides' and HCl's sticking on Si(001) and Ge(001), with zero-point terms added and the lowest of our mechanisms for each, r²SCAN+rVV10 was off by 0.33 eV on average (98% of their mean size), and too low in each. On the same structures the error was 0.26 eV (77%) in HSE06-D3(BJ), 0.21 eV (62%) in rev-vdW-DF2, 0.19 eV (57%) in RPBE. An apparent activation energy of sticking is only a rough measure of the saddle's energy from the gas. RPBE has no dispersion term, so can put a state that dispersion binds, as it does a large adsorbed molecule, far too high. The methods' agreement is therefore also counted without it."], "members": [{"member": "(001)-c(4×4)α, at the two atoms of one dimer (bare Ga and bare As)", "note": "A path with no barrier was found."}, {"member": "(001)-c(4×4)β, at the two atoms of one dimer (bare As and bare As)", "r²SCAN+rVV10": 1.32, "HSE06-D3(BJ)": 1.37, "rev-vdW-DF2": 1.36, "RPBE": 1.64}, {"member": "(001)-β2(2×4), at the two atoms of one dimer (bare As and bare As)", "r²SCAN+rVV10": 1.38, "HSE06-D3(BJ)": 1.44, "rev-vdW-DF2": 1.21, "RPBE": 1.2}, {"member": "(110), at two bonded surface atoms (bare Ga and bare As)", "note": "A path with no barrier was found."}, {"member": "(111)A-2×2, at two bonded surface atoms (bare Ga and bare As)", "r²SCAN+rVV10": 0.09, "HSE06-D3(BJ)": 0.1, "rev-vdW-DF2": 0.16, "RPBE": 0.3, "ωB97M-V": 0.18}, {"member": "(111)B-2×2, at two atoms of one trimer (bare As and bare As)", "note": "Its own record lists a doubt. ", "r²SCAN+rVV10": 1.32, "HSE06-D3(BJ)": 1.44, "rev-vdW-DF2": 1.21, "RPBE": 1.15, "ωB97M-V": 1.55}], "agreement": {"margin": 0.03, "all methods but RPBE": {"on_each_member's_sign": {"agree": 4, "disagree": 0}, "on_each_pair's_order": {"agree": 3, "disagree": 2, "too_close_to_tell": 1}}, "all methods": {"on_each_member's_sign": {"agree": 4, "disagree": 0}, "on_each_pair's_order": {"agree": 3, "disagree": 2, "too_close_to_tell": 1}}, "HSE06-D3(BJ) against r²SCAN+rVV10": {"on_each_member's_sign": {"agree": 4, "disagree": 0}, "on_each_pair's_order": {"agree": 4, "disagree": 0, "too_close_to_tell": 2}, "mean_difference": 0.06, "mean_absolute_difference_as_percent_of_the_mean_size": 5.8, "mean_absolute_difference_in_changes_between_members_as_percent_of_their_mean_size": 8.8}, "rev-vdW-DF2 against r²SCAN+rVV10": {"on_each_member's_sign": {"agree": 4, "disagree": 0}, "on_each_pair's_order": {"agree": 3, "disagree": 1, "too_close_to_tell": 2}, "mean_difference": -0.0425, "mean_absolute_difference_as_percent_of_the_mean_size": 9.5, "mean_absolute_difference_in_changes_between_members_as_percent_of_their_mean_size": 22.5}, "ωB97M-V against r²SCAN+rVV10": {"on_each_member's_sign": {"agree": 2, "disagree": 0}, "on_each_pair's_order": {"agree": 1, "disagree": 0}, "mean_difference": 0.16, "mean_absolute_difference_as_percent_of_the_mean_size": 22.7, "mean_absolute_difference_in_changes_between_members_as_percent_of_their_mean_size": 11.4}, "RPBE against r²SCAN+rVV10": {"on_each_member's_sign": {"agree": 4, "disagree": 0}, "on_each_pair's_order": {"agree": 4, "disagree": 1, "too_close_to_tell": 1}, "mean_difference": 0.045, "mean_absolute_difference_as_percent_of_the_mean_size": 21.4, "mean_absolute_difference_in_changes_between_members_as_percent_of_their_mean_size": 48.6}}}, {"quantity": "the largest rise on the whole way from the reactants to the products, any desorption included, in eV", "methods_and_checks": ["Plane-wave PAW DFT on slabs in the DFT code, with no zero-point terms. A learned potential proposed the structures, r²SCAN+rVV10 converged them, and any other method is a single point on those. This sort of step missed our check against measurements. Against 3 measured activation energies of hydrides' and HCl's sticking on Si(001) and Ge(001), with zero-point terms added and the lowest of our mechanisms for each, r²SCAN+rVV10 was off by 0.33 eV on average (98% of their mean size), and too low in each. On the same structures the error was 0.26 eV (77%) in HSE06-D3(BJ), 0.21 eV (62%) in rev-vdW-DF2, 0.19 eV (57%) in RPBE. An apparent activation energy of sticking is only a rough measure of the saddle's energy from the gas. RPBE has no dispersion term, so can put a state that dispersion binds, as it does a large adsorbed molecule, far too high. The methods' agreement is therefore also counted without it."], "members": [{"member": "(001)-c(4×4)α, at the two atoms of one dimer (bare Ga and bare As)", "note": "A path with no barrier was found. The rise from the adsorbed complex is unknown."}, {"member": "(001)-c(4×4)β, at the two atoms of one dimer (bare As and bare As)", "r²SCAN+rVV10": 1.32, "HSE06-D3(BJ)": 1.37, "rev-vdW-DF2": 1.36, "RPBE": 2.04}, {"member": "(001)-β2(2×4), at the two atoms of one dimer (bare As and bare As)", "r²SCAN+rVV10": 1.38, "HSE06-D3(BJ)": 1.44, "rev-vdW-DF2": 1.21, "RPBE": 1.76}, {"member": "(110), at two bonded surface atoms (bare Ga and bare As)", "note": "A path with no barrier was found. The rise from the adsorbed complex is unknown."}, {"member": "(111)A-2×2, at two bonded surface atoms (bare Ga and bare As)", "r²SCAN+rVV10": 0.09, "HSE06-D3(BJ)": 0.1, "rev-vdW-DF2": 0.16, "RPBE": 0.74, "ωB97M-V": 0.18}, {"member": "(111)B-2×2, at two atoms of one trimer (bare As and bare As)", "note": "Its own record lists a doubt. ", "r²SCAN+rVV10": 1.32, "HSE06-D3(BJ)": 1.44, "rev-vdW-DF2": 1.21, "RPBE": 1.53, "ωB97M-V": 1.55}], "agreement": {"margin": 0.03, "all methods but RPBE": {"on_each_member's_sign": {"agree": 4, "disagree": 0}, "on_each_pair's_order": {"agree": 3, "disagree": 2, "too_close_to_tell": 1}}, "all methods": {"on_each_member's_sign": {"agree": 4, "disagree": 0}, "on_each_pair's_order": {"agree": 3, "disagree": 2, "too_close_to_tell": 1}}, "HSE06-D3(BJ) against r²SCAN+rVV10": {"on_each_member's_sign": {"agree": 4, "disagree": 0}, "on_each_pair's_order": {"agree": 4, "disagree": 0, "too_close_to_tell": 2}, "mean_difference": 0.06, "mean_absolute_difference_as_percent_of_the_mean_size": 5.8, "mean_absolute_difference_in_changes_between_members_as_percent_of_their_mean_size": 8.8}, "rev-vdW-DF2 against r²SCAN+rVV10": {"on_each_member's_sign": {"agree": 4, "disagree": 0}, "on_each_pair's_order": {"agree": 3, "disagree": 1, "too_close_to_tell": 2}, "mean_difference": -0.0425, "mean_absolute_difference_as_percent_of_the_mean_size": 9.5, "mean_absolute_difference_in_changes_between_members_as_percent_of_their_mean_size": 22.5}, "ωB97M-V against r²SCAN+rVV10": {"on_each_member's_sign": {"agree": 2, "disagree": 0}, "on_each_pair's_order": {"agree": 1, "disagree": 0}, "mean_difference": 0.16, "mean_absolute_difference_as_percent_of_the_mean_size": 22.7, "mean_absolute_difference_in_changes_between_members_as_percent_of_their_mean_size": 11.4}, "RPBE against r²SCAN+rVV10": {"on_each_member's_sign": {"agree": 4, "disagree": 0}, "on_each_pair's_order": {"agree": 4, "disagree": 1, "too_close_to_tell": 1}, "mean_difference": 0.49, "mean_absolute_difference_as_percent_of_the_mean_size": 47.7, "mean_absolute_difference_in_changes_between_members_as_percent_of_their_mean_size": 46.5}}}, {"quantity": "the saddle's energy from the gas, in eV", "methods_and_checks": ["Plane-wave PAW DFT on slabs in the DFT code, with no zero-point terms. A learned potential proposed the structures, r²SCAN+rVV10 converged them, and any other method is a single point on those. This sort of step missed our check against measurements. Against 3 measured activation energies of hydrides' and HCl's sticking on Si(001) and Ge(001), with zero-point terms added and the lowest of our mechanisms for each, r²SCAN+rVV10 was off by 0.33 eV on average (98% of their mean size), and too low in each. On the same structures the error was 0.26 eV (77%) in HSE06-D3(BJ), 0.21 eV (62%) in rev-vdW-DF2, 0.19 eV (57%) in RPBE. An apparent activation energy of sticking is only a rough measure of the saddle's energy from the gas. RPBE has no dispersion term, so can put a state that dispersion binds, as it does a large adsorbed molecule, far too high. The methods' agreement is therefore also counted without it."], "members": [{"member": "(001)-c(4×4)α, at the two atoms of one dimer (bare Ga and bare As)", "note": "A path with no barrier was found."}, {"member": "(001)-c(4×4)β, at the two atoms of one dimer (bare As and bare As)", "r²SCAN+rVV10": 0.5, "HSE06-D3(BJ)": 0.35, "rev-vdW-DF2": 0.63, "RPBE": 2.04}, {"member": "(001)-β2(2×4), at the two atoms of one dimer (bare As and bare As)", "r²SCAN+rVV10": 0.24, "HSE06-D3(BJ)": 0.14, "rev-vdW-DF2": 0.38, "RPBE": 1.76}, {"member": "(110), at two bonded surface atoms (bare Ga and bare As)", "note": "A path with no barrier was found."}, {"member": "(111)A-2×2, at two bonded surface atoms (bare Ga and bare As)", "r²SCAN+rVV10": -0.81, "HSE06-D3(BJ)": -0.99, "rev-vdW-DF2": -0.59, "RPBE": 0.74, "ωB97M-V": -0.81}, {"member": "(111)B-2×2, at two atoms of one trimer (bare As and bare As)", "note": "Its own record lists a doubt. ", "r²SCAN+rVV10": 0.52, "HSE06-D3(BJ)": 0.42, "rev-vdW-DF2": 0.5, "RPBE": 1.53, "ωB97M-V": 0.71}], "agreement": {"margin": 0.03, "all methods but RPBE": {"on_each_member's_sign": {"agree": 4, "disagree": 0}, "on_each_pair's_order": {"agree": 5, "disagree": 1}}, "all methods": {"on_each_member's_sign": {"agree": 3, "disagree": 1}, "on_each_pair's_order": {"agree": 4, "disagree": 2}}, "HSE06-D3(BJ) against r²SCAN+rVV10": {"on_each_member's_sign": {"agree": 4, "disagree": 0}, "on_each_pair's_order": {"agree": 5, "disagree": 0, "too_close_to_tell": 1}, "mean_difference": -0.133, "mean_absolute_difference_as_percent_of_the_mean_size": 25.6, "mean_absolute_difference_in_changes_between_members_as_percent_of_their_mean_size": 6.8}, "rev-vdW-DF2 against r²SCAN+rVV10": {"on_each_member's_sign": {"agree": 4, "disagree": 0}, "on_each_pair's_order": {"agree": 5, "disagree": 0, "too_close_to_tell": 1}, "mean_difference": 0.118, "mean_absolute_difference_as_percent_of_the_mean_size": 24.6, "mean_absolute_difference_in_changes_between_members_as_percent_of_their_mean_size": 17.2}, "ωB97M-V against r²SCAN+rVV10": {"on_each_member's_sign": {"agree": 2, "disagree": 0}, "on_each_pair's_order": {"agree": 1, "disagree": 0}, "mean_difference": 0.095, "mean_absolute_difference_as_percent_of_the_mean_size": 14.3, "mean_absolute_difference_in_changes_between_members_as_percent_of_their_mean_size": 14.3}, "RPBE against r²SCAN+rVV10": {"on_each_member's_sign": {"agree": 3, "disagree": 1}, "on_each_pair's_order": {"agree": 4, "disagree": 1, "too_close_to_tell": 1}, "mean_difference": 1.41, "mean_absolute_difference_as_percent_of_the_mean_size": 271.5, "mean_absolute_difference_in_changes_between_members_as_percent_of_their_mean_size": 38.6}}}, {"quantity": "the adsorption energy, in eV", "methods_and_checks": ["Plane-wave PAW DFT on slabs in the DFT code, with no zero-point terms. A learned potential proposed the structures, r²SCAN+rVV10 converged them, and any other method is a single point on those. This sort of step missed our check against measurements. Against 3 measured activation energies of hydrides' and HCl's sticking on Si(001) and Ge(001), with zero-point terms added and the lowest of our mechanisms for each, r²SCAN+rVV10 was off by 0.33 eV on average (98% of their mean size), and too low in each. On the same structures the error was 0.26 eV (77%) in HSE06-D3(BJ), 0.21 eV (62%) in rev-vdW-DF2, 0.19 eV (57%) in RPBE. An apparent activation energy of sticking is only a rough measure of the saddle's energy from the gas. RPBE has no dispersion term, so can put a state that dispersion binds, as it does a large adsorbed molecule, far too high. The methods' agreement is therefore also counted without it."], "members": [{"member": "(001)-c(4×4)α, at the two atoms of one dimer (bare Ga and bare As)", "r²SCAN+rVV10": -0.93, "HSE06-D3(BJ)": -1.11, "rev-vdW-DF2": -0.7, "RPBE": 0.68}, {"member": "(001)-c(4×4)β, at the two atoms of one dimer (bare As and bare As)", "r²SCAN+rVV10": -0.82, "HSE06-D3(BJ)": -1.02, "rev-vdW-DF2": -0.72, "RPBE": 0.4}, {"member": "(001)-β2(2×4), at the two atoms of one dimer (bare As and bare As)", "r²SCAN+rVV10": -1.14, "HSE06-D3(BJ)": -1.3, "rev-vdW-DF2": -0.83, "RPBE": 0.57}, {"member": "(110), at two bonded surface atoms (bare Ga and bare As)", "note": "In its lowest product a fragment is also bonded to a further atom of the surface, and other members may have missed such a form.", "r²SCAN+rVV10": -1.3, "HSE06-D3(BJ)": -1.52, "rev-vdW-DF2": -1.07, "RPBE": 0.24, "ωB97M-V": -1.31}, {"member": "(111)A-2×2, at two bonded surface atoms (bare Ga and bare As)", "r²SCAN+rVV10": -0.89, "HSE06-D3(BJ)": -1.09, "rev-vdW-DF2": -0.76, "RPBE": 0.44, "ωB97M-V": -1.0}, {"member": "(111)B-2×2, at two atoms of one trimer (bare As and bare As)", "note": "Its own record lists a doubt. ", "r²SCAN+rVV10": -0.79, "HSE06-D3(BJ)": -1.02, "rev-vdW-DF2": -0.71, "RPBE": 0.37, "ωB97M-V": -0.84}], "agreement": {"margin": 0.03, "all methods but RPBE": {"on_each_member's_sign": {"agree": 6, "disagree": 0}, "on_each_pair's_order": {"agree": 11, "disagree": 1, "too_close_to_tell": 3}}, "all methods": {"on_each_member's_sign": {"agree": 0, "disagree": 6}, "on_each_pair's_order": {"agree": 6, "disagree": 8, "too_close_to_tell": 1}}, "HSE06-D3(BJ) against r²SCAN+rVV10": {"on_each_member's_sign": {"agree": 6, "disagree": 0}, "on_each_pair's_order": {"agree": 13, "disagree": 0, "too_close_to_tell": 2}, "mean_difference": -0.198, "mean_absolute_difference_as_percent_of_the_mean_size": 20.3, "mean_absolute_difference_in_changes_between_members_as_percent_of_their_mean_size": 13.2}, "rev-vdW-DF2 against r²SCAN+rVV10": {"on_each_member's_sign": {"agree": 6, "disagree": 0}, "on_each_pair's_order": {"agree": 11, "disagree": 1, "too_close_to_tell": 3}, "mean_difference": 0.18, "mean_absolute_difference_as_percent_of_the_mean_size": 18.4, "mean_absolute_difference_in_changes_between_members_as_percent_of_their_mean_size": 46.2}, "ωB97M-V against r²SCAN+rVV10": {"on_each_member's_sign": {"agree": 3, "disagree": 0}, "on_each_pair's_order": {"agree": 3, "disagree": 0}, "mean_difference": -0.0567, "mean_absolute_difference_as_percent_of_the_mean_size": 5.7, "mean_absolute_difference_in_changes_between_members_as_percent_of_their_mean_size": 19.6}, "RPBE against r²SCAN+rVV10": {"on_each_member's_sign": {"agree": 0, "disagree": 6}, "on_each_pair's_order": {"agree": 6, "disagree": 8, "too_close_to_tell": 1}, "mean_difference": 1.43, "mean_absolute_difference_as_percent_of_the_mean_size": 146.0, "mean_absolute_difference_in_changes_between_members_as_percent_of_their_mean_size": 116.3}}}, {"quantity": "the reaction energy, in eV", "methods_and_checks": ["Plane-wave PAW DFT on slabs in the DFT code, with no zero-point terms. A learned potential proposed the structures, r²SCAN+rVV10 converged them, and any other method is a single point on those. This sort of step missed our check against measurements. Against 3 measured activation energies of hydrides' and HCl's sticking on Si(001) and Ge(001), with zero-point terms added and the lowest of our mechanisms for each, r²SCAN+rVV10 was off by 0.33 eV on average (98% of their mean size), and too low in each. On the same structures the error was 0.26 eV (77%) in HSE06-D3(BJ), 0.21 eV (62%) in rev-vdW-DF2, 0.19 eV (57%) in RPBE. An apparent activation energy of sticking is only a rough measure of the saddle's energy from the gas. RPBE has no dispersion term, so can put a state that dispersion binds, as it does a large adsorbed molecule, far too high. The methods' agreement is therefore also counted without it."], "members": [{"member": "(001)-c(4×4)α, at the two atoms of one dimer (bare Ga and bare As)", "r²SCAN+rVV10": -1.69, "HSE06-D3(BJ)": -1.97, "rev-vdW-DF2": -1.46, "RPBE": -0.37}, {"member": "(001)-c(4×4)β, at the two atoms of one dimer (bare As and bare As)", "r²SCAN+rVV10": -1.56, "HSE06-D3(BJ)": -1.85, "rev-vdW-DF2": -1.24, "RPBE": 0.13}, {"member": "(001)-β2(2×4), at the two atoms of one dimer (bare As and bare As)", "r²SCAN+rVV10": -1.69, "HSE06-D3(BJ)": -1.93, "rev-vdW-DF2": -1.37, "RPBE": -0.06}, {"member": "(110), at two bonded surface atoms (bare Ga and bare As)", "note": "In its lowest product a fragment is also bonded to a further atom of the surface, and other members may have missed such a form.", "r²SCAN+rVV10": -1.77, "HSE06-D3(BJ)": -2.02, "rev-vdW-DF2": -1.48, "RPBE": -0.17, "ωB97M-V": -1.75}, {"member": "(111)A-2×2, at two bonded surface atoms (bare Ga and bare As)", "r²SCAN+rVV10": -1.57, "HSE06-D3(BJ)": -1.81, "rev-vdW-DF2": -1.2, "RPBE": 0.08, "ωB97M-V": -1.55}, {"member": "(111)B-2×2, at two atoms of one trimer (bare As and bare As)", "note": "Its own record lists a doubt. ", "r²SCAN+rVV10": -1.31, "HSE06-D3(BJ)": -1.63, "rev-vdW-DF2": -1.09, "RPBE": 0.23, "ωB97M-V": -1.4}], "agreement": {"margin": 0.03, "all methods but RPBE": {"on_each_member's_sign": {"agree": 6, "disagree": 0}, "on_each_pair's_order": {"agree": 12, "disagree": 0, "too_close_to_tell": 3}}, "all methods": {"on_each_member's_sign": {"agree": 3, "disagree": 3}, "on_each_pair's_order": {"agree": 12, "disagree": 2, "too_close_to_tell": 1}}, "HSE06-D3(BJ) against r²SCAN+rVV10": {"on_each_member's_sign": {"agree": 6, "disagree": 0}, "on_each_pair's_order": {"agree": 13, "disagree": 0, "too_close_to_tell": 2}, "mean_difference": -0.27, "mean_absolute_difference_as_percent_of_the_mean_size": 16.9, "mean_absolute_difference_in_changes_between_members_as_percent_of_their_mean_size": 20.6}, "rev-vdW-DF2 against r²SCAN+rVV10": {"on_each_member's_sign": {"agree": 6, "disagree": 0}, "on_each_pair's_order": {"agree": 12, "disagree": 0, "too_close_to_tell": 3}, "mean_difference": 0.292, "mean_absolute_difference_as_percent_of_the_mean_size": 18.2, "mean_absolute_difference_in_changes_between_members_as_percent_of_their_mean_size": 37.4}, "ωB97M-V against r²SCAN+rVV10": {"on_each_member's_sign": {"agree": 3, "disagree": 0}, "on_each_pair's_order": {"agree": 3, "disagree": 0}, "mean_difference": -0.0167, "mean_absolute_difference_as_percent_of_the_mean_size": 2.8, "mean_absolute_difference_in_changes_between_members_as_percent_of_their_mean_size": 23.9}, "RPBE against r²SCAN+rVV10": {"on_each_member's_sign": {"agree": 3, "disagree": 3}, "on_each_pair's_order": {"agree": 12, "disagree": 1, "too_close_to_tell": 2}, "mean_difference": 1.57, "mean_absolute_difference_as_percent_of_the_mean_size": 98.3, "mean_absolute_difference_in_changes_between_members_as_percent_of_their_mean_size": 78.6}}}]}